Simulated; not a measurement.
{"formula": "Mn2Co4Ga2C", "space_group": "I4/mmm", "property": "electric field gradients and quadrupole couplings", "method": {"name": "r²SCAN", "program": "dft", "known_error": "In our tests on 74 crystals, none a known magnet or with a U, 83 quadrupole couplings lay typically 10% from the measured ones, but small ones can be far off, and in four salts with nearly degenerate d orbitals Fe's Mössbauer splittings were mostly 1.6 to 3 times too large."}, "notes": ["The gradients are for atoms at rest. Vzz is the tensor's principal value of largest size. A coupling is the size of eQVzz/h, for the isotope's tabulated quadrupole moment Q (Stone, IAEA, INDC(NDS)-0833, 2021).", "The gradients are those of the magnetic state, whose order, uneven filling of the orbitals or slight distortion can give a site a gradient or an asymmetry that the structure's symmetry forbids. Where it makes a site's atoms differ, the largest is given. An NQR line leaves out the hyperfine field of that order, which would split it.", "The remaining notes are on the crystal's structure and ground state.", "r²SCAN puts the magnetic metals Cr, Fe and Co too low in energy beside many of their compounds, so one that has been made can seem unstable, most of all where that element is among its competing phases.", "r²SCAN can give a metal moments that are too large, or that the real one lacks, and can choose the wrong order."], "caution": "Some of these results are doubtful; see the notes after them.", "structure": {"cell": {"a": 5.575, "c": 6.509}, "sites": [["Mn", "4e", 0, 0, 0.2889], ["Co", "8h", 0.2439, 0.2439, 0], ["Ga", "4d", 0, 0.5, 0.25], ["C", "2a", 0, 0, 0]], "relaxed_in": "r²SCAN", "starting_structure": "a calculated one from the Alexandria database"}, "values": {"sites": {"Mn": {"Vzz_1e21_V_per_m2": -6.63, "asymmetry": 0.0, "isotope": "55Mn", "quadrupole_coupling_size_MHz": 52.9, "highest_NQR_line_MHz": 15.9}, "Co": {"Vzz_1e21_V_per_m2": 3.47, "asymmetry": 0.66, "isotope": "59Co", "quadrupole_coupling_size_MHz": 35.2, "highest_NQR_line_MHz": 7.2}, "Ga": {"Vzz_1e21_V_per_m2": 1.77, "asymmetry": 0.0, "Vzz_axis": "along c", "isotope": "69Ga", "quadrupole_coupling_size_MHz": 7.3, "highest_NQR_line_MHz": 3.65}, "C": {"Vzz_1e21_V_per_m2": -1.75, "asymmetry": 0.0}}}, "ground_state": {"method": "r²SCAN", "program": "dft", "energy_above_hull_meV_per_atom": 37, "magnetic_order": "ferromagnetic"}, "notes_on_the_results": {"notes": ["By Löwdin's projections, Ga's p orbital along the axis of Vzz holds 0.81 electrons, and the two across it 0.92 each on average. These counts move charge from anions to cations, so they compare only between sites with like neighbours, and to about 0.03 electron. In our tests an imbalance of under 0.2 electron followed the gradient poorly.", "At Mn, Co and C, a coarser mesh of k-points may change the gradient by up to a quarter, or by 0.04 × 10²¹ V/m² where it is small."]}, "run_times": {"this_property": ["r²SCAN single point with electric field gradients, 2 runs (9 atoms, spin-polarised): 42 s (2,000 k-points) and 57 s (16×16×16 k-mesh) on 16 vCPUs (AMD EPYC).", "r²SCAN single point (9 atoms, 10×10×10 k-mesh, spin-polarised): 68 s on 4 vCPUs (AMD EPYC).", "Together these used 31 vCPU-minutes."]}}